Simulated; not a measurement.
{"what": "The least recoil energy that knocks Al off a surface, as in sputtering and in the ion step of plasma atomic layer etching", "surface": "bare Al(111), then modified (added O: 4 in the cell, or 4.8 per nm²)", "kick": "It's given to the Al atom, along the outward normal.", "series": "Other records change the material, its ending, the modifier, its coverage, the kicked atoms or the angle.", "method": "Born–Oppenheimer molecular dynamics in plane-wave PAW DFT, with r²SCAN in VASP, a cutoff of 400 eV and no dipole correction. It has a shifted 2×2 mesh, Gaussian smearing of 0.2 eV, whose free energy it follows, and the PAW files Al and O.", "search": "The kicked atoms are given one common velocity, and the rest start still, at 0 K. Velocity Verlet moves them on VASP's forces, with no thermostat and a time step that keeps each move under about 0.1 Å. As bonds stretch, the electrons are solved again from spin-polarised starts, and a lower state is taken. A trial near the threshold then goes back to about where that state became the lower. The energy that it still gains is added to the outward motion of the kicked atoms and their ligands. A trial ends once the leading atom has turned back, or has come clear, with whatever it carries, by 2.5 Å more than the covalent radii's sum and at least 4 Å, or by 0.8 Å less once it's over the whole slab and pulled by under 0.2 eV/Å. One that does neither in 1.6 ps or 700 steps, or that nears the slab's next image, counts as not leaving. One that is clear counts as leaving if it has energy to spare. That is its kinetic energy along the normal, less the binding that remains and the numerical drift of the total energy, of which a hot molecule, or one with atoms that weren't kicked, is charged only its rise's share. The binding comes from the slab and the fragment calculated apart, each neutral and as it stands. Kicks are tried until one that takes it off and one that doesn't lie within 6%. That assumes that a stronger kick never does less, which can fail where the atom runs into others or can take them with it. Where that seemed likely, a weaker kick was tried too.", "limits": "This is one site and one direction, and counts only the first flight. What leaves is taken to be neutral, and the electrons stay in their lowest state that was found. Their total spin is free to change, which a real flight may be too quick for, and would then cost more. There are no vibrations, which would spread the threshold, and no spin–orbit coupling, which would lower it for a heavy open-shell atom. It isn't the ion energy at which sputtering begins, since an ion passes on only part of its energy, and that has to be turned outwards.", "check_against_measurements": "Three thresholds in r²SCAN were checked against electron-beam damage. A threshold's largest part is the energy to free an atom, which was checked by 24 elements' cohesive energies, without zero-point or spin–orbit terms. In r²SCAN those are a mean of 0.36 eV (6%) off, and the differences between elements 0.51 eV (25%), of which 94% have the right sign. The three thresholds meet the marks that were set beforehand, but those differences miss theirs, of 20%, so a comparison between elemental solids is rough. Al's own cohesive energy is 3.61 eV, 6.5% over the measured one (Kittel, 2005). Its bonds to other elements weren't checked.", "slab": "Al₆₀O₄, over 83 Å². The slab was cut from the bulk crystal, with 5 atomic layers. The lowest 2 are held at the bulk's places. The modified layer is the lowest, in r²SCAN+rVV10 in our DFT code, of those that learned potentials proposed after 7,325 trial structures. A plasma leaves a layer that is less ordered, and often thicker. Its lattice is r²SCAN+rVV10's, from our DFT code. Its free atoms were relaxed in r²SCAN in VASP, to a largest force of 0.04 eV/Å.", "threshold_in_r²SCAN": {"eV": 6.58, "between_eV": [6.402, 6.754], "found": "as the middle of those two kicks, to within 2.7%", "the_Al_leaves_just_above_it_as": "Al", "ratio_to_the_frozen_removal_energy": 1.06}, "the_kicked_atoms": {"about": "In r²SCAN, before the kick. Bonds are judged by distance, up to 1.25 times the covalent radii's sum, but none is counted between a compound's cations, and only one for an H on a non-metal. Bader's charges scatter by about 0.1 e between like atoms.", "kicked_mass_Da": 27.0, "depth_of_the_Al_under_the_highest_atom_Å": 0.7, "bonds_to_the_rest_Å": {"Al–Al": [2.74, 2.78, 2.81, 2.84, 2.9, 2.93, 2.96, 3.01], "Al–O": [1.82, 1.83]}, "Bader_charges_e": {"the_kicked_Al": 1.34, "mean_of_the_atoms_that_hold_it": {"Al": 0.36, "O": -1.75}}}, "frozen_removal_energy": {"about": "The energy to take the kicked atoms far away with every atom frozen, theirs and the slab's, as single points on the r²SCAN structure. The slab and the free atoms are each neutral, and each the lowest that a few starting spins led to. The other methods start from r²SCAN's electronic states, and only rVV10 has long-range dispersion. Nothing relaxes, so it's more than a desorption energy.", "eV": {"r²SCAN": 6.22, "r²SCAN+rVV10": 6.4, "PBEsol": 6.24, "RPBE": 5.17}, "the_methods": "agree that it costs energy", "spread_eV": 1.23, "spread_%_of_r²SCAN's": 19.7, "moments_in_r²SCAN_μB": {"free Al": 1, "the slab that is left": 0.12}}, "trials_in_r²SCAN": [{"kick_eV": 6.402, "outcome": "the Al turned back", "after_fs": 286, "steps_calculated": 136, "highest_rise_Å": 5.14, "gained_by_changes_of_spin_state_eV": 0.03, "drift_of_the_total_energy_%_of_the_kick": -0.6}, {"kick_eV": 6.754, "outcome": "Al leaves", "after_fs": 138, "steps_calculated": 64, "highest_rise_Å": 5.17, "kinetic_energy_along_the_normal_eV": 0.42, "binding_that_remains_eV": 0.31, "spare_eV": 0.12, "gained_by_changes_of_spin_state_eV": 0.02, "drift_of_the_total_energy_%_of_the_kick": -0.2}, {"kick_eV": 9.012, "outcome": "Al leaves", "after_fs": 86, "steps_calculated": 59, "highest_rise_Å": 5.18, "kinetic_energy_along_the_normal_eV": 2.93, "binding_that_remains_eV": 0.36, "spare_eV": 2.58, "gained_by_changes_of_spin_state_eV": 0.05, "drift_of_the_total_energy_%_of_the_kick": -0.1}], "the_slowest_flight_that_left": {"about": "In r²SCAN, after the kick of 6.754 eV. The rise, the kinetic energy and the pull are along the normal, for the centre of mass of the kicked atoms with any ligands that hung on them, less any that have broken away. Their moment is that within the PAW spheres, which hold only part of it.", "columns": ["fs", "rise_Å", "kinetic_energy_eV", "the_cell's_potential_energy_eV", "pull_back_eV_per_Å", "moment_μB"], "rows": [[7.85, 0.54, 6.33, 0.38, 0.98, 0.0], [15.95, 1.07, 5.93, 0.62, 0.82, 0.0], [22.92, 1.52, 5.38, 1.2, 1.66, 0.0], [31.96, 2.05, 4.34, 2.2, 2.12, 0.0], [42.26, 2.59, 3.21, 3.01, 2.05, 0.0], [52.21, 3.03, 2.36, 3.73, 1.75, 0.0], [66.42, 3.55, 1.53, 4.52, 1.43, 0.0], [83.76, 4.06, 0.93, 5.13, 0.96, 0.06], [104.76, 4.54, 0.62, 5.32, 0.4, 0.1], [128.76, 5.01, 0.46, 5.58, 0.29, 0.11]], "hardest_pull_eV_per_Å": 2.13, "at_a_rise_of_Å": 2.14, "as_Al_comes_clear": {"angle_from_the_normal_deg": 26, "kinetic_energy_of_its_sideways_motion_eV": 0.1, "kinetic_energy_of_the_slab_eV": 0.54, "largest_move_of_an_atom_of_the_slab_Å": 0.89}}, "least_energy_of_a_particle_that_could_give_the_kick": {"about": "By the kinematics of one elastic head-on collision, from the r²SCAN threshold. They hold only for one direct hit from behind the atom, as by an electron that has crossed a thin foil, and aren't thresholds for a plasma's ions.", "an_ion_eV": {"He": 14.6, "Ne": 6.72, "Ar": 6.83, "Kr": 8.93, "Xe": 11.6}, "an_electron_keV": 75.3}, "tests_of_the_method": {"The frozen removal energy in r²SCAN on a shifted 4×4 mesh": {"eV": 6.27, "difference_eV": 0.04, "difference_%": 0.7}}, "structure": {"about": "In Å, with atoms counted from 0.", "cell": [[9.77, 0.0, 0.0], [-4.885, 8.461, 0.0], [0.0, 0.0, 24.1]], "symbols": ["Al", "Al", "Al", "Al", "Al", "Al", "Al", "Al", "Al", "Al", "Al", "Al", "Al", "Al", "Al", "Al", "Al", "Al", "Al", "Al", "Al", "Al", "Al", "Al", "Al", "Al", "Al", "Al", "Al", "Al", "Al", "Al", "Al", "Al", "Al", "Al", "Al", "Al", "Al", "Al", "Al", "Al", "Al", "Al", "Al", "Al", "Al", "Al", "Al", "Al", "Al", "Al", "Al", "Al", "Al", "Al", "Al", "Al", "Al", "Al", "O", "O", "O", "O"], "positions": [[-1.628, 2.82, 2.0], [-1.628, 5.64, 2.0], [-4.071, 7.051, 2.0], [0.814, 1.41, 2.0], [0.814, 4.23, 2.0], [3.256, 0.0, 2.0], [3.256, 2.82, 2.0], [3.256, 5.64, 2.0], [0.814, 7.051, 2.0], [5.699, 1.41, 2.0], [5.699, 4.23, 2.0], [8.141, 0.0, 2.0], [-0.814, 1.41, 4.303], [-0.814, 4.23, 4.303], [-3.256, 5.64, 4.303], [1.628, 0.0, 4.303], [1.628, 2.82, 4.303], [-0.814, 7.051, 4.303], [4.071, 1.41, 4.303], [4.071, 4.23, 4.303], [1.628, 5.64, 4.303], [6.513, 0.0, 4.303], [6.513, 2.82, 4.303], [4.071, 7.051, 4.303], [0.001, -0.022, 6.666], [-0.024, 2.813, 6.658], [-2.458, 4.231, 6.706], [-2.453, 7.033, 6.693], [2.449, 1.399, 6.66], [-0.028, 5.629, 6.683], [4.868, 0.0, 6.666], [4.878, 2.814, 6.699], [2.428, 4.206, 6.661], [2.423, 7.031, 6.659], [7.311, 1.402, 6.677], [4.901, 5.618, 6.671], [-4.072, 7.043, 9.083], [0.824, 1.409, 8.989], [-1.622, 2.812, 9.031], [-1.658, 5.633, 9.086], [3.267, -0.01, 9.055], [0.787, 4.214, 9.037], [0.78, 7.068, 9.052], [5.698, 1.4, 9.027], [3.247, 2.812, 9.016], [3.234, 5.634, 8.999], [8.128, -0.004, 8.997], [5.68, 4.223, 9.075], [-3.255, 5.654, 11.586], [1.671, 0.076, 11.355], [-0.738, 1.327, 11.347], [-0.732, 4.106, 11.51], [-0.716, 7.223, 11.567], [1.669, 2.791, 11.355], [1.606, 5.656, 11.32], [6.563, 0.057, 11.384], [4.142, 1.523, 11.396], [3.985, 4.226, 11.4], [4.001, 7.078, 11.373], [6.542, 2.76, 11.373], [-4.939, 5.654, 12.2], [-0.017, 5.651, 12.163], [-2.419, 7.115, 12.208], [-2.422, 4.186, 12.197]], "held_atoms": [0, 1, 2, 3, 4, 5, 6, 7, 8, 9, 10, 11, 12, 13, 14, 15, 16, 17, 18, 19, 20, 21, 22, 23], "kicked_atoms": [51], "direction_of_the_kick": [0, 0, 1], "moves_of_over_0.2_Å_by_the_end_of_the_trial_at_6.754_eV": {"Al 42": [-0.04, -0.07, 0.26], "Al 47": [0.13, 0.02, 0.29], "Al 48": [-0.08, -0.15, 0.77], "Al 49": [0.09, -0.19, 0.02], "Al 51": [-0.25, 0.45, 5.17], "Al 52": [0.04, 0.11, 0.35], "Al 54": [-0.16, -0.38, 0.43], "Al 59": [0.35, -0.06, 0.4], "O 60": [-0.18, 0.06, 0.14], "O 61": [0.35, 0.46, 0.58], "O 62": [0.06, -0.1, 0.25], "O 63": [-0.45, -0.21, 0.74]}}, "run_times": ["r²SCAN relaxation in VASP (64 atoms): 700 s on 32 vCPUs (Intel Xeon).", "single point in VASP (r²SCAN), 6 runs (63 to 64 atoms): 170 to 392 s each on 32 vCPUs (AMD EPYC, Intel Xeon).", "single points of a free atom or molecule in VASP, in several spin states (r²SCAN) (1 atoms): 30 s on 16 vCPUs (AMD EPYC).", "a leg of a r²SCAN trajectory in VASP, 6 runs (64 atoms): 1,105 to 5,743 s each on 32 vCPUs (AMD EPYC).", "single points in VASP (r²SCAN, r²SCAN+rVV10, PBEsol, RPBE), 2 runs (63 to 64 atoms): 152 to 232 s each on 32 vCPUs (AMD EPYC).", "single points of a free atom or molecule in VASP, in several spin states (r²SCAN, r²SCAN+rVV10, PBEsol, RPBE) (1 atoms): 40 s on 16 vCPUs (AMD EPYC).", "r²SCAN single point in VASP, with Bader's charges by critic2 (64 atoms): 209 s on 32 vCPUs (Intel Xeon)."]}